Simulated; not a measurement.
{"formula": "LaAgSeS", "space_group": "R-3m", "property": "electronic permittivity and Born charges", "method": {"name": "HSE06 perturbation theory, with the ions held, on the structure from r²SCAN+rVV10", "program": "dft", "known_error": "In our tests of HSE06 on 19 crystals without moments, the electronic permittivity was typically 2% from the measured one, and at worst 35% too low."}, "notes": ["The indices and the reflectance, at normal incidence, hold well below the gap and above the vibrations, and the polarisability is by Clausius and Mossotti's relation. A single permittivity is a mean over directions, and the single index and the reflectance follow from the mean electronic permittivity. The principal indices are listed lowest first, and the birefringence is their spread.", "Tensors have x along a and y in the plane of a and b, and a Born tensor is that of the atom at its site's listed position, with a row for each direction of the field.", "The structure's stability wasn't tested in HSE06.", "The remaining notes are on the crystal's structure and ground state.", "r²SCAN+rVV10 puts Cu's and Ag's filled d levels too high, so such a compound's gap is typically 0.6 to 1.1 eV too narrow, and can close."], "caution": "Some of these results are doubtful; see the notes after them.", "values": {"electronic_permittivity": 6.82, "refractive_index": 2.61, "principal_refractive_indices": [2.593, 2.62, 2.62], "birefringence": 0.027, "reflectance_below_the_gap": 0.199, "electronic_polarisability_Å3_per_formula_unit": 15.9, "electronic_permittivity_tensor": [[6.86, 0, 0], [0, 6.86, 0], [0, 0, 6.73]], "born_charges_e": [{"site": "Ag", "mean": 1.26, "tensor": [[1.28, 0, 0], [0, 1.28, 0], [0, 0, 1.22]]}, {"site": "La", "mean": 4.18, "tensor": [[4.36, 0, 0], [0, 4.36, 0], [0, 0, 3.82]]}, {"site": "Se", "mean": -2.61, "tensor": [[-2.74, 0, 0], [0, -2.74, 0], [0, 0, -2.36]]}, {"site": "S", "mean": -2.84, "tensor": [[-2.91, 0, 0], [0, -2.91, 0], [0, 0, -2.68]]}]}, "structure": {"cell": {"a": 4.573, "c": 33.375}, "sites": [["Ag", "6c", 0, 0, 0.1937], ["La", "6c", 0, 0, 0.3908], ["Se", "6c", 0, 0, 0.1124], ["S", "6c", 0, 0, 0.3025]], "relaxed_in": "r²SCAN+rVV10", "starting_structure": "a calculated one from the Alexandria database"}, "ground_state": {"method": "r²SCAN+rVV10", "program": "dft", "energy_above_hull_meV_per_atom": 41, "magnetic_order": "none"}, "notes_on_the_results": {"notes": ["Those differ slightly, which adds to the error of any difference between the runs, and can by itself fail a check.", "The field's first k-mesh was too coarse, so HSE06's response is from a finer one."]}, "run_times": {"this_property": ["HSE06 single point (8 atoms, 25 k-points): 11 s on 16 vCPUs (Intel Xeon).", "HSE06 DFPT permittivity and Born charges with their ground state (8 atoms, 25 k-points): 4.6 min on 16 vCPUs (Intel Xeon).", "r²SCAN DFPT permittivity and Born charges with their ground state (8 atoms, 25 k-points): 77 s on 4 vCPUs (Intel Xeon).", "r²SCAN DFPT permittivity and Born charges with their ground state (8 atoms, 100 k-points, further k-points of its own for the field's response): 25 s on 16 vCPUs (Intel Xeon).", "HSE06 DFPT permittivity and Born charges with their ground state (8 atoms, 100 k-points, further k-points of its own for the field's response): 85 s on 32 vCPUs (Intel Xeon).", "Together these used 2.2 vCPU-hours."]}}